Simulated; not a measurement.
{"property": "adsorption energy", "adsorbate": "MeNH2", "adsorbate_name": "methylamine", "adsorbate_formula": "CH5N", "surface": "bare monoclinic HfO₂(-111)", "series": ["Adsorption of ammonia and the methylamines on bare monoclinic HfO₂(-111), changing the number of methyl groups", "Adsorption of ammonia and the primary amines, RNH2, on bare monoclinic HfO₂(-111), changing the group R", "Adsorption of MeNH2 on bare oxides, changing the oxide", "Adsorption of MeNH2 on monoclinic HfO₂(-111), changing how the surface is ended"], "definition": "The energy of the slab with one adsorbate, less those of the relaxed clean slab and the free adsorbate, so that a negative one means binding. It has no zero-point, thermal or spin–orbit term.", "method": "Plane-wave PAW DFT, with a dipole correction and Gaussian smearing of 0.01 eV, extrapolated to none. r²SCAN+rVV10 relaxed the slabs at a cutoff of 570 eV with the Γ point. rev-vdW-DF2, RPBE-D3, HSE06-D3 and ωB97M-V are self-consistent single points on those structures, at 510 eV (570 for ωB97M-V). D3 is the dftd3 library's, with zero damping for RPBE and Becke–Johnson damping for HSE06. The free adsorbate is in a box, at Γ. The DFT code's cutoffs are the middle of a smooth edge, and its single points have its search for lower electronic states. The slab's runs have no spin, and that with the adsorbate was tested for a magnetic state.", "slab": "The slab was cut from the bulk crystal, with 3 trilayers, of which the lowest is held. Its back is bare and relaxed. Its cell has 72 O and 36 Hf, and one adsorbate on one side, which is 0.76 per nm².", "search": "The learned potential PET-MAD with D3 proposed poses from 80 starts and 48 further moves. DFT took a few steps in 10 trials, and went on to relax 4. The search was for the whole molecule, and didn't look for its reactions, whose products may lie much lower. Starts were put in contact, so a barrier may lie between the gas and a structure here.", "known_errors": "Against 25 measured energies of small molecules on bare MgO, TiO₂ and ZnO, r²SCAN+rVV10 passed our check. It missed them by 0.12 eV on average (20% of their mean), always binding too strongly, and changes between like cases by 0.08 eV (23%). The other methods' errors in the energies were 9% in rev-vdW-DF2, 17% in RPBE-D3, 24% in HSE06-D3 and 19% in ωB97M-V. In 76 adsorptions of molecules on silicon and, less often, its oxide and nitride, mostly weak ones, the mean differences from our values corrected to CCSD(T) were 8% (0.05 eV) for r²SCAN+rVV10, 10% for rev-vdW-DF2, 12% for ωB97M-V, 15% for RPBE-D3 and 17% for HSE06-D3. In 70 random cases, two searches that were at least as thorough as this one differed by over 0.05 eV in five (by up to 1.2 eV, or about 50%), and in a sixth only one of them found a minimum with the molecule whole. So a lower structure is missed in a few per cent or more. In 25 cases, 1.3 to 2 times the area moved the energy by 0.02 eV on average (1%), and 0.19 at most. In 27 cases on nine crystalline faces, a slab half as thick again moved it by 0.01 eV on average (1%) and 0.08 at most, but on rutile TiO₂(110) the thickness moved it by up to 0.3 eV (12%).", "adsorption_energy_eV": {"r²SCAN+rVV10": -1.61, "rev-vdW-DF2": -1.44, "RPBE-D3": -1.39, "HSE06-D3": -1.59, "ωB97M-V": -1.63}, "agreement": "The 5 functionals agree on the sign. They span 0.24 eV, or 15% of r²SCAN+rVV10's value.", "log10_of_the_desorption_rate_per_s": {"about": "Only an estimate, which takes the binding energy for the barrier. Its prefactor of 1e15 per second is assumed, and could be off by two or three powers of ten. Each 0.1 eV of error in the energy is about another, and r²SCAN+rVV10 mostly binds too strongly, so the true rate is probably higher, and may lie outside the range. A reaction may come first.", "150 °C": {"r²SCAN+rVV10": -4, "range_over_the_functionals": [-4, -2]}, "300 °C": {"r²SCAN+rVV10": 1, "range_over_the_functionals": [1, 3]}}, "in_r²SCAN+rVV10": {"geometry": {"about": "A bond here is a distance within 0.4 Å of the sum of two covalent radii, or 0.3 Å with H.", "binding": "Its N is bonded to 1 Hf of the surface. It donates 1 hydrogen bond.", "bonds_to_the_surface": {"adsorbate N (which had bonds to 1 C and 2 H) to surface Hf (which had bonds to 6 O)": {"ang": [2.34], "bond_index_ICOBI": [0.41]}}, "hydrogen_bonds_ang": [{"adsorbate N–H···O": 1.96}], "height_of_its_lowest_N_over_the_outermost_O_ang": 0.91, "its_most_changed_bonds_free_and_adsorbed_ang": {"N–H": [[1.012, 1.034], [1.012, 1.015]], "C–N": [[1.462, 1.475]], "C–H": [[1.098, 1.09], [1.09, 1.092], [1.09, 1.091]]}, "angles_free_and_adsorbed_deg": {"at its bonded N": [[106.2, 110.2, 110.2], [107.5, 108.7, 110.4]]}, "largest_move_in_the_slab_but_for_H_ang": {"O": 0.31}, "shortest_distance_to_its_periodic_images_ang": 9.01}, "parts_of_the_energy_eV": {"straining_the_slab": 0.31, "straining_the_adsorbate": 0.03, "joining_the_two_in_those_shapes": -1.95}, "rVV10's_term_within_the_whole_eV": -0.26, "bader_charges_e": {"net_on_the_adsorbate's_atoms": 0.07, "at_its_closest_bonds_before_and_after": {"adsorbate N (which had bonds to 1 C and 2 H)": [-1.03, -1.16], "surface Hf (which had bonds to 6 O)": [2.69, 2.7]}}, "dipole_of_the_free_adsorbate_debye": 1.31, "shift_of_the_vacuum_level_on_adsorption_eV": -0.6, "structure": {"about": "In Å, from the slab's nearest atom, with z along the outward normal.", "cell_ang": [[11.87, 0.0, 0.0], [-4.945, 11.033, 0.0], [0.0, 0.0, 26.0]], "adsorbate": ["C 0.35 3.21 1.74", "N 1.31 2.46 0.91", "H 0.58 4.28 1.71", "H -0.66 3.05 1.35", "H 0.36 2.87 2.78", "H 0.98 1.49 0.82", "H 2.22 2.44 1.36"], "nearest_atoms_of_the_slab": ["O 0.00 0.00 0.00", "Hf 1.63 2.96 -1.35", "O 3.62 2.54 -0.60", "O -0.37 2.41 -1.25", "O -2.70 2.66 -0.43", "O 0.49 4.74 -1.07", "Hf -1.52 4.18 -1.21", "O 2.06 0.98 -1.93", "Hf -1.57 0.76 -0.96", "Hf 1.05 -0.93 -1.44", "O 2.91 -1.02 -0.44", "O 0.62 7.25 0.00", "Hf 4.12 0.51 -1.18"]}}, "orbital_levels_from_the_vacuum_eV": {"about": "A thin slab's edges differ from a thick crystal's, and may be those of either face. An empty level within 1.2 eV of the vacuum is left out.", "r²SCAN+rVV10": {"clean_slab_over_the_whole_zone": {"highest_filled": -6.84, "lowest_empty": -2.36}, "free_adsorbate": {"highest_filled": -5.67}, "clean_slab_on_the_mesh": {"highest_filled": -6.86, "lowest_empty": -2.3}, "with_the_adsorbate_on_the_mesh": {"highest_filled": -6.26, "lowest_empty": -1.72, "shares_of_those_on_the_adsorbate": [0.0, 0.01]}}, "HSE06": {"clean_slab_over_the_whole_zone": {"highest_filled": -7.52, "lowest_empty": -1.91}, "free_adsorbate": {"highest_filled": -6.5}, "with_the_adsorbate_on_the_mesh": {"highest_filled": -6.94, "lowest_empty": -1.32, "shares_of_those_on_the_adsorbate": [0.0, 0.08]}}}, "runs_below": "They are those on the slab with its adsorbate, and any that ran out of memory. The references' had like inputs, and are left out with their warnings. The first steps were stopped after six on purpose, which the DFT code can call a failure.", "run_times": ["search for poses with the learned potential PET-MAD-S 1.6.0 and D3 (115 atoms): 1,311 s on 16 vCPUs (AMD EPYC).", "r²SCAN+rVV10 first steps from several poses in the DFT code, 3 runs (115 atoms): 321 to 695 s each on 8 vCPUs (AMD EPYC, Intel Xeon).", "r²SCAN+rVV10 relaxation, 3 runs (115 atoms): 158 to 227 s each on 8 vCPUs (AMD EPYC, Intel Xeon).", "r²SCAN+rVV10 single point, 2 runs (115 atoms): 385 to 876 s each on 8 vCPUs (AMD EPYC, Intel Xeon).", "rev-vdW-DF2 and RPBE single points (115 atoms): 66 s on 8 vCPUs (AMD EPYC).", "HSE06 single point (115 atoms): 1,091 s on 8 vCPUs (AMD EPYC).", "run in the DFT code that needed more memory: 919 s on 8 vCPUs (AMD EPYC).", "ωB97M-V single point (115 atoms): 1,215 s on 16 vCPUs (AMD EPYC)."]}